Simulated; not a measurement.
{"formula": "Sc2Pt4AlGe", "space_group": "Amm2", "property": "Bader charges", "method": {"name": "r²SCAN, with Bader's analysis of the density", "program": "our DFT code", "known_error": "In our tests on over 100 crystals, our DFT code's and VASP's mean charges of an element differed by 0.01 e in the median, and by about 0.3 e at most, in perchlorates, where our DFT code's match a calculation with all the electrons."}, "notes": ["Sites are numbered by element in the order of the structure's list, and are given only where an element's atoms differ by 0.05 e or more.", "A Bader charge is not an oxidation state: in a salt it's usually smaller, and in an alloy it also counts how the atoms share the space.", "Our own script averages the atoms' charges, and gives any maximum of the density on a bond between two like atoms of a non-metal or metalloid to those atoms.", "Electrons between the atoms, as in an electride, count as an atom's unless the density has a maximum there.", "The values leave out spin–orbit coupling."], "structure": {"cell": {"a": 7.167, "b": 3.541, "c": 10.404}, "sites": [["Sc", "2a", 0, 0, 0], ["Sc", "2b", 0.5, 0, 0.0759], ["Pt", "4c", 0.2007, 0, 0.671], ["Pt", "4c", 0.2962, 0, 0.409], ["Al", "2a", 0, 0, 0.2769], ["Ge", "2b", 0.5, 0, 0.7983]], "relaxed_in": "r²SCAN", "starting_structure": "a calculated one from the Open Quantum Materials Database"}, "values": {"mean_charges_e": {"Sc": 1.7, "Pt": -1.42, "Al": 1.98, "Ge": 0.31}, "charges_of_unlike_sites_e": {"Pt1": -1.48, "Pt2": -1.37}, "mean_basin_volumes_Å3": {"Sc": 10.2, "Pt": 23.0, "Al": 5.7, "Ge": 13.7}}, "ground_state": {"method": "r²SCAN", "program": "our DFT code", "energy_above_hull_meV_per_atom": 43, "magnetic_order": "none"}, "run_times": {"this_property": ["Our DFT code, r²SCAN single point with Bader charges (8 atoms, 750 k-points): 52 s on 4 vCPUs (AMD EPYC)."]}}